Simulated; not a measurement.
{"material": "amorphous Ge₄₇Ag₁₇Te₃₁Se₅", "nominal_atomic_percent": {"Ag": 17.0, "Ge": 47.0, "Se": 5.0, "Te": 31.0}, "how_its_cells_were_made": "The learned potential PET-MAD-S 1.6 cooled 6 melts of about 100 atoms (starting temperature 900 to 1200 K) at 7.3 to 9.2 K/ps, under 1 GPa and with its pressure corrected to DFT's, to 45% of their starting temperature, and then to 300 K in a few ps. VASP, in r²SCAN+rVV10 without spin, then relaxed each glass's atoms and volume at 0 K. The melts were cooled under a load, which was chosen to bring six trial glasses near their measured densities. So fast a quench leaves more disorder than a real glass has, and the composition may really crystallise or unmix.", "cells": 6, "density": {"method": "The volume that VASP's r²SCAN+rVV10 gave after the learned potential's quench.", "known_error": "It was about 4% under the measured density in 32 chalcogenide glasses and films.", "g_per_cm3": 6.07}, "thermal_conductivity": {"method": "Calculated by the harmonic theory of Allen and Feldman, in r²SCAN+rVV10 without spin, by our plane-wave PAW DFT code. That relaxed each cell's atoms again at its volume, to 0.003 eV/Å, and found its force constants by perturbation theory, at 420 eV and Γ. They were interpolated to 4×4×4 wavevectors. The long-ranged forces of the Born charges are left out in every cell, where the filled and empty levels at that k-point, which may be a defect's, lie within 0.5 eV, and the levels there are smeared by 0.05 eV. A mode's diffusivity sums its couplings to the others by the heat flux, and we gave that sum's delta function a Gaussian's standard deviation of 0.34 to 0.38 meV, which is four spacings of the lower half of the modes. The modes have Bose–Einstein statistics, and the structure is frozen at every temperature. Anharmonicity, the long free paths of sound waves, any electrons' heat and a film's interfaces are left out.", "known_error": "It usually reads low, and it failed its check on changes. For about 35 chalcogenide glasses and films at room temperature, it gave a median of about 0.75 of the measured value, and 0.6 to 1.15 for eight in ten. Most bulk selenides read about 0.7, as did Ge₂Sb₂Te₅, the best-measured film, while one laboratory's films and two Te-rich glasses mostly read high. It followed the changes among bulk Ge–Ga–Se glasses, but among like tellurides it did worse than assuming none. Other temperatures are unchecked, and many such glasses soften or crystallise below 600 K.", "numerical_tests": "In tests on about ten chalcogenide cells, another k-point moved the value at 300 K by up to 4%, and the recommended 500 eV by about 1% at most. Leaving out the Born charges' forces lowered it by 2 to 6%. VASP's force constants, with our own sum, gave 7% more in one cell. Twice the atoms moved GeSe₂'s by −1 ± 3%.", "at_300_k_w_per_m_k": 0.198, "its_standard_error_over_the_cells": 0.005, "by_cell_at_300_k_w_per_m_k": {"1": 0.199, "2": 0.21, "3": 0.18, "4": 0.194, "5": 0.21, "6": 0.195}, "thermal_diffusivity_at_300_k_mm2_per_s": 0.13, "by_temperature_w_per_m_k": {"100 K": 0.18, "150 K": 0.191, "200 K": 0.195, "250 K": 0.197, "300 K": 0.198, "400 K": 0.199, "500 K": 0.2, "600 K": 0.2}}, "minimum_thermal_conductivity": {"method": "Cahill and Pohl's formula, for comparison, with the speeds of sound from Voigt's averages of VASP's r²SCAN+rVV10 elastic constants. For those a learned potential proposed how the ions follow a strain.", "known_error": "It reads high. For about 35 chalcogenides, the value at 300 K was a median 1.3 times the measured one, and 1.1 to 2.1 for eight in ten. Such cells' Young's moduli average about 14% under the measured ones, so the speeds are probably a little low.", "longitudinal_and_transverse_speeds_km_per_s": [3.08, 1.62], "at_300_k_w_per_m_k": 0.39, "at_high_temperature_w_per_m_k": 0.4}, "thermodynamics": {"method": "Our harmonic sums over the same r²SCAN+rVV10 modes of our DFT code, at constant volume.", "known_error": "They weren't checked against measurements. They leave out anharmonicity, expansion, the glass transition and the configurational entropy.", "heat_capacity_j_per_g_k": {"100 K": 0.198, "150 K": 0.228, "200 K": 0.24, "250 K": 0.247, "300 K": 0.251, "400 K": 0.255, "500 K": 0.257, "600 K": 0.258}, "vibrational_entropy_at_300_k_j_per_k_and_mole_of_atoms": 44.1, "zero_point_energy_mev_per_atom": 22.3}, "vibrations": {"method": "Our sums over the same harmonic r²SCAN+rVV10 modes and Allen–Feldman diffusivities of our DFT code, with the cells pooled. A participation ratio is 1 where all atoms share a mode's energy equally.", "known_error": "They weren't checked against measurements. In four cells of various glasses, VASP's wavenumbers agreed within about 5 cm⁻¹ (root mean square). So small a cell describes the lowest band poorly, and overstates a localised mode's participation ratio.", "columns": ["per cent of the modes", "their mean diffusivity in mm²/s", "per cent of the conductivity at 300 K", "their mean participation ratio at Γ"], "by_wavenumber_per_cm": {"0 to 20": [1.5, 0.586, 7.1, 0.2], "20 to 40": [9.2, 0.264, 19.3, 0.33], "40 to 60": [13.5, 0.228, 24.4, 0.46], "60 to 80": [13.5, 0.187, 19.9, 0.49], "80 to 100": [9.5, 0.133, 9.9, 0.41], "100 to 120": [7.5, 0.111, 6.5, 0.35], "120 to 140": [7.0, 0.077, 4.1, 0.3], "140 to 160": [7.7, 0.052, 3.1, 0.26], "160 to 180": [7.5, 0.039, 2.2, 0.2], "180 to 200": [6.9, 0.031, 1.6, 0.17], "200 to 220": [6.4, 0.023, 1.1, 0.13], "220 to 240": [4.3, 0.013, 0.4, 0.09], "240 to 260": [3.2, 0.011, 0.2, 0.08], "260 to 280": [1.9, 0.007, 0.1, 0.06], "280 to 300": [0.4, 0.001, 0.0, 0.04]}}, "run_times": ["r²SCAN+rVV10 relaxation, perturbation theory and Allen–Feldman sums in our DFT code, 6 runs (96 to 104 atoms): 1,957 to 4,141 s each on 16 vCPUs (AMD EPYC)."]}